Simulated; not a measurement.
{"formula": "GaGeS", "space_group": "R-3m", "property": "spin–orbit splittings at the band edges", "method": {"name": "r²SCAN with spin–orbit coupling", "program": "dft", "known_error": "In our tests on 11 semiconductors with no atom heavier than tellurium, r²SCAN's split-off energies were typically 5% under the measured ones (in Carrier and Wei, arXiv:cond-mat/0403409), while its gaps are usually too narrow, and its spin splittings have had only one test against measurement (Sakano et al., arXiv:1205.3005)."}, "notes": ["The bands, and so the gap, were made self-consistent with spin–orbit coupling, with no atom moved.", "The crystal has an inversion, which with time reversal keeps every level twofold, so no band's spins are split.", "Coordinates of k are in the reciprocal axes of the conventional cell."], "caution": "The crystal's structure or ground state is in some doubt; see the notes after the results.", "values": {"r²SCAN_gap_without_the_coupling_eV": 0.43, "r²SCAN_gap_with_the_coupling_eV": 0.33, "valence_top_at": "Γ", "conduction_bottom_at": "zone-boundary point k = (0, 0, 1.5)", "valence_spin_splitting_meV": 0, "valence_spin_splitting_coefficient_α_eV_Å": 0, "conduction_spin_splitting_meV": 0, "conduction_spin_splitting_coefficient_α_eV_Å": 0}, "structure": {"cell": {"a": 3.765, "c": 32.453}, "sites": [["Ga", "6c", 0, 0, 0.2447], ["Ge", "6c", 0, 0, 0.3192], ["S", "6c", 0, 0, 0.1185]], "relaxed_in": "r²SCAN+rVV10", "starting_structure": "a calculated one from the Alexandria database"}, "ground_state": {"method": "r²SCAN+rVV10", "program": "dft", "energy_above_hull_meV_per_atom": 50, "magnetic_order": "none"}, "notes_on_the_results": {"notes": ["Without the coupling, neither edge is a threefold level that lies clear of the other bands, so no split-off energy is given.", "The remaining notes are on the crystal's structure and ground state.", "In r²SCAN+rVV10, a gap as narrow as this crystal's is often half the real one, or less."]}, "run_times": {"this_property": ["r²SCAN single point, 2 runs (6 atoms): 7 s (100 k-points) and 11 s (432 k-points) on 4 vCPUs (AMD EPYC).", "r²SCAN single point with band energies, 2 runs (6 atoms, 169 k-points): 6 s (bands at 7 k-points) and 12 s (bands at 89 k-points) on 4 vCPUs (AMD EPYC).", "r²SCAN+SOC single point with band energies (6 atoms, 98 k-points, with a search for the band edges over many further k-points): 8 s on 16 vCPUs (AMD EPYC).", "Together these used 4.5 vCPU-minutes."]}}